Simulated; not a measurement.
{"formula": "Y2CoIrGa", "space_group": "Imm2", "property": "Bader charges", "method": {"name": "r²SCAN, with Bader's analysis of the density", "program": "our DFT code", "known_error": "In our tests on over 100 crystals, our DFT code's and VASP's mean charges of an element differed by 0.01 e in the median, and by about 0.3 e at most, in perchlorates, where our DFT code's match a calculation with all the electrons."}, "notes": ["A Bader charge is not an oxidation state: in a salt it's usually smaller, and in an alloy it also counts how the atoms share the space.", "Our own script averages the atoms' charges, and gives any maximum of the density on a bond between two like atoms of a non-metal or metalloid to those atoms.", "Electrons between the atoms, as in an electride, count as an atom's unless the density has a maximum there.", "The values leave out spin–orbit coupling.", "The remaining notes are on the crystal's structure and ground state.", "r²SCAN puts the magnetic metals Cr, Fe and Co too low in energy beside many of their compounds, so one that has been made can seem unstable, most of all where that element is among its competing phases.", "r²SCAN can give a metal moments that are too large, or that the real one lacks, and can choose the wrong order."], "structure": {"cell": {"a": 4.199, "b": 8.406, "c": 5.49}, "sites": [["Y", "4d", 0, 0.2944, 0], ["Co", "2a", 0, 0, 0.2634], ["Ir", "2a", 0, 0, 0.7071], ["Ga", "2b", 0, 0.5, 0.5075]], "relaxed_in": "r²SCAN", "starting_structure": "a calculated one from the Open Quantum Materials Database"}, "values": {"mean_charges_e": {"Y": 1.6, "Co": -0.81, "Ir": -1.95, "Ga": -0.45}, "mean_basin_volumes_Å3": {"Y": 15.6, "Co": 18.5, "Ir": 27.3, "Ga": 19.9}}, "ground_state": {"method": "r²SCAN", "program": "our DFT code", "energy_above_hull_meV_per_atom": 51, "magnetic_order": "ferromagnetic"}, "run_times": {"this_property": ["Our DFT code, r²SCAN single point with Bader charges (5 atoms, 1,152 k-points, spin-polarised): 2.4 min on 4 vCPUs (AMD EPYC)."]}}